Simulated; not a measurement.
{"property": "adsorption energy", "adsorbate": "SiCl2", "adsorbate_name": "silicon dichloride", "adsorbate_formula": "Cl2Si", "surface": "Ru(0001), with a full layer of H in fcc hollows", "series": ["Adsorption of SiCl2 on Ru(0001), changing how the surface is ended"], "definition": "The energy of the slab with one adsorbate, less those of the relaxed clean slab and the free adsorbate, so that a negative one means binding. It has no zero-point, thermal or spin–orbit term.", "method": "Plane-wave PAW DFT, with a dipole correction and Gaussian smearing of 0.2 eV, extrapolated to none. r²SCAN+rVV10 relaxed the slabs at a cutoff of 570 eV with a shifted 2×2 mesh, and their energies are single points with a shifted 3×3 mesh. rev-vdW-DF2 and vdW-DF2 each relaxed the lowest structure and its references again, with no search of its own (so a looser form may be lower in it) and with the slab scaled to its own lattice, at 510 eV (570 for vdW-DF2). The free adsorbate is in a box, at Γ with 0.01 eV of smearing. The DFT code's cutoffs are the middle of a smooth edge, and its single points have its search for lower electronic states. The slab's runs have no spin.", "slab": "The slab was cut from the bulk crystal, with 4 atomic layers. The lowest 2 are held at the bulk's places. Its cell has 64 Ru and 16 H, and one adsorbate on one side, which is 0.99 per nm².", "search": "The learned potential PET-MAD with D3 and another learned potential proposed poses from 208 starts and 24 further moves. DFT took a few steps in 10 trials, and went on to relax 2. The search was for the whole molecule, and didn't look for its reactions, whose products may lie much lower. Starts were put in contact, so a barrier may lie between the gas and a structure here.", "known_errors": "This sort of face wasn't checked against measurements. On others r²SCAN+rVV10 mostly bound small adsorbates too strongly, with mean errors of 23% for atoms, radicals and CO on bare metals, 31% for other molecules there and 41% on bare conducting compounds. Against the RPA on its own structures, on Cu, Ru, Mo and TiN, r²SCAN+rVV10 bound molecules more strongly by 0.42 eV on average (44%, in 38 cases), and atoms and radicals by 0.45 eV (12%, in 17). rev-vdW-DF2 did so by 21% and 13%. In 70 random cases, two searches that were at least as thorough as this one differed by over 0.05 eV in five (by up to 1.2 eV, or about 50%), and in a sixth only one of them found a minimum with the molecule whole. So a lower structure is missed in a few per cent or more. In 25 cases, 1.3 to 2 times the area moved the energy by 0.02 eV on average (1%), and 0.19 at most. On ten metallic faces two more held layers moved CO's and O's energies by 0.06 eV on average (2%), and by 0.13 at most.", "adsorption_energy_eV": {"r²SCAN+rVV10": -2.46, "rev-vdW-DF2": -2.03, "vdW-DF2": -1.32}, "agreement": "The 3 functionals agree on the sign. They span 1.14 eV, or 46% of r²SCAN+rVV10's value.", "in_r²SCAN+rVV10": {"geometry": {"about": "A bond here is a distance within 0.4 Å of the sum of two covalent radii, or 0.3 Å with H.", "binding": "Its Si is bonded to 1 H and 3 Ru of the surface. Within the slab 2 Ru–H bonds opened.", "bonds_to_the_surface": {"adsorbate Si (which had bonds to 2 Cl) to surface Ru (which had 3 H among its neighbours)": {"ang": [2.32, 2.49, 2.97], "bond_index_ICOBI": [0.62, 0.31, 0.11]}, "adsorbate Si (which had bonds to 2 Cl) to surface H (which had bonds to 3 Ru)": {"ang": [1.69], "bond_index_ICOBI": [0.41]}}, "height_of_its_lowest_Si_over_the_outermost_Ru_ang": 2.09, "its_most_changed_bonds_free_and_adsorbed_ang": {"Si–Cl": [[2.079, 2.068], [2.08, 2.072]]}, "angles_free_and_adsorbed_deg": {"at its bonded Si": [[101.5], [101.3]]}, "largest_move_in_the_slab_but_for_H_ang": {"Ru": 0.2}, "shortest_distance_to_its_periodic_images_ang": 8.12}, "parts_of_the_energy_eV": {"straining_the_slab": 1.01, "straining_the_adsorbate": 0.0, "joining_the_two_in_those_shapes": -3.47}, "rVV10's_term_within_the_whole_eV": -0.39, "bader_charges_e": {"net_on_the_adsorbate's_atoms": 0.59, "at_its_closest_bonds_before_and_after": {"surface H (which had bonds to 3 Ru)": [-0.25, -0.43], "adsorbate Si (which had bonds to 2 Cl)": [1.51, 2.1], "surface Ru (which had 3 H among its neighbours)": [0.21, -0.12]}}, "dipole_of_the_free_adsorbate_debye": 0.78, "work_function_clean_and_covered_eV": [5.08, 5.29], "d_band_centre_of_the_clean_site_from_the_fermi_level_eV": {"Ru": -1.82}, "vibrations": {"about": "Harmonic and unscaled. The slab is fixed but for atoms bonded to the adsorbate (unless 6.5 or more times as heavy as their partner), so some modes are partly the slab's. The zero-point change is with all of it fixed. The adsorbed list has only modes with over 12% of their kinetic energy on the adsorbate, so it may lack the Si–H stretching against the surface, in which mostly the slab's lighter atom moves. Modes against the surface are rough, and those under 100 cm⁻¹ aren't listed.", "free_per_cm": [509, 504, 197], "adsorbed_per_cm": [538, 509, 306, 259, 222, 186, 137, 126, 112], "change_of_zero_point_energy_on_adsorption_eV": 0.06}, "other_relaxed_structures": [{"binding": "Its Si is bonded to 2 Ru of the surface. Within the slab 3 Ru–H bonds formed.", "closest_bonds": ["adsorbate Si (which had bonds to 2 Cl) to surface Ru (which had 3 H among its neighbours), 2.37 Å", "adsorbate Si (which had bonds to 2 Cl) to surface Ru (which had 3 H among its neighbours), 2.37 Å"], "energy_from_the_same_zero_eV": -2.23}], "structure": {"about": "In Å, from the slab's nearest atom, with z along the outward normal.", "cell_ang": [[10.788, 0.0, 0.0], [-5.394, 9.343, 0.0], [0.0, 0.0, 28.0]], "adsorbate": ["Si -0.95 -1.38 0.23", "Cl -2.41 -0.55 1.43", "Cl 0.31 -2.23 1.64"], "nearest_atoms_of_the_slab": ["H 0.00 0.00 0.00", "Ru -1.29 -2.47 -1.79", "H 0.01 -3.32 -0.90", "Ru 0.06 -0.14 -1.68", "H -2.57 -3.26 -0.82", "H 1.52 -0.92 -0.89", "H -4.02 -0.95 -0.88", "Ru -2.62 -0.15 -1.89", "H -2.62 1.44 -0.86", "H 0.09 1.51 -0.87", "Ru 1.46 -2.51 -1.89", "H 2.80 -3.28 -0.83", "Ru -3.97 -2.49 -1.89"]}}, "as_the_other_functionals_relaxed_it": {"rev-vdW-DF2": {"lattice_longer_by_percent": 0.5, "binding": "Its Si is bonded to 1 H and 2 Ru of the surface, in a hollow with no atom of the next layer beneath it. Within the slab 2 Ru–H bonds opened.", "bond_from_its_Si_to_Ru_ang": 2.34}, "vdW-DF2": {"lattice_longer_by_percent": 3.6, "binding": "Its Si is bonded to 1 H and 2 Ru of the surface, in a hollow with no atom of the next layer beneath it. Within the slab 2 Ru–H bonds opened.", "bond_from_its_Si_to_Ru_ang": 2.39}}, "orbital_levels_from_the_vacuum_eV": {"about": "An empty level within 1.2 eV of the vacuum is left out.", "r²SCAN+rVV10": {"free_adsorbate": {"highest_filled": -6.88, "lowest_empty": -3.58}}}, "runs_below": "They are those on the slab with its adsorbate, and any that ran out of memory. The references' had like inputs, and are left out with their warnings. The first steps were stopped after six on purpose, which the DFT code can call a failure.", "run_times": ["relaxations with a learned potential, and not DFT (83 atoms): 21 s on one shared H100.", "search for poses with the learned potential PET-MAD-S 1.6.0 and D3 (83 atoms): 659 s on 16 vCPUs (Intel Xeon).", "r²SCAN+rVV10 first steps from several poses in the DFT code, 3 runs (83 atoms): 342 to 620 s each on 8 vCPUs (AMD EPYC).", "r²SCAN+rVV10 relaxation (83 atoms): 194 s on 8 vCPUs (AMD EPYC).", "r²SCAN+rVV10 forces at displaced structures, for vibrations, in the DFT code (83 atoms): 2,966 s on 8 vCPUs (AMD EPYC).", "r²SCAN+rVV10 single point, 2 runs (83 atoms): 1,916 to 2,280 s each on 8 vCPUs (Intel Xeon).", "rev-vdW-DF2 relaxation (83 atoms): 156 s on 8 vCPUs (AMD EPYC).", "rev-vdW-DF2 single point (83 atoms): 144 s on 8 vCPUs (Intel Xeon).", "vdW-DF2 relaxation (83 atoms): 248 s on 8 vCPUs (AMD EPYC).", "vdW-DF2 single point (83 atoms): 84 s on 8 vCPUs (AMD EPYC)."]}